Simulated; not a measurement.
{"formula": "NbV2O6", "space_group": "P1", "property": "dielectric response", "method": {"name": "r²SCAN+U (U = 1 eV on V) finite displacements for the vibrations and the Born charges, by forces and Berry phases, and HSE06 perturbation theory for the electronic permittivity, at 0 K, in its magnetic order", "program": "dft", "known_error": "In our tests of this method on magnetic insulators in which HSE06 gave a value, most of them with a U, the electronic permittivity was typically 5% from the measured one (12 crystals, whose mean errors reached 10%), and the static one typically 7% (15, many measured at room temperature, whose mean errors reached 21%)."}, "notes": ["Perturbation theory here doesn't take r²SCAN with spin, so the electronic permittivity is HSE06's, on the same structure.", "The indices and the reflectance, at normal incidence, hold well below the gap and above the vibrations, and the polarisability is by Clausius and Mossotti's relation. A single permittivity is a mean over directions, and the single index and the reflectance follow from the mean electronic permittivity. The principal indices are listed lowest first, and the birefringence is their spread.", "Tensors have x along a and y in the plane of a and b, and a Born tensor is that of the atom at its site's listed position, with a row for each direction of the field. An element's sites are numbered in the structure's order.", "The listed frequencies are harmonic, at Γ and transverse, with each degenerate set given once. Stability away from Γ wasn't calculated.", "The static permittivity is for a cell that keeps its shape, so it leaves out any part from a piezoelectric strain.", "The remaining notes are on the crystal's structure and ground state.", "In our tests on oxides, the gap in r²SCAN with a U missed measured ones by 0.5 eV on average, and was about as often too wide as too narrow.", "r²SCAN+U can choose the wrong magnetic order, or give one to a crystal that really has none."], "caution": "Some of these results are doubtful; see the notes after them.", "values": {"static_permittivity": 17.8, "electronic_permittivity": 5.35, "ionic_permittivity": 12.5, "refractive_index": 2.31, "principal_refractive_indices": [2.234, 2.316, 2.383], "birefringence": 0.148, "reflectance_below_the_gap": 0.157, "electronic_polarisability_Å3_per_formula_unit": 14.6, "static_permittivity_tensor": [[16.1, -1.3, 2.8], [-1.3, 16.1, -3.0], [2.8, -3.0, 21.3]], "electronic_permittivity_tensor": [[5.47, -0.24, 0.21], [-0.24, 5.23, 0.07], [0.21, 0.07, 5.34]], "born_charges_e": [{"site": "Nb", "mean": 6.3, "tensor": [[6.03, 0.58, 0.5], [0.51, 5.33, -1.14], [0.59, 0.01, 7.53]]}, {"site": "V1", "mean": 3.67, "tensor": [[3.97, -0.64, -0.18], [-0.11, 4.05, 0.17], [-0.15, 0.13, 2.99]]}, {"site": "V2", "mean": 5.2, "tensor": [[6.22, -0.03, 0.2], [-1.05, 5.14, 0.6], [0.17, -0.09, 4.24]]}, {"site": "O1", "mean": -2.63, "tensor": [[-1.15, -0.04, 0.46], [-0.29, -3.04, 1.61], [0.64, 1.05, -3.69]]}, {"site": "O2", "mean": -2.68, "tensor": [[-1.16, 0.6, -0.35], [0.52, -3.33, 0.6], [-0.36, 1.4, -3.56]]}, {"site": "O3", "mean": -2.37, "tensor": [[-3.93, 0.39, 0.25], [0.58, -1.41, -0.43], [0.3, -0.68, -1.77]]}, {"site": "O4", "mean": -2.49, "tensor": [[-4.84, 0.25, -0.14], [0.83, -1.56, 0.08], [-0.11, 0.23, -1.08]]}, {"site": "O5", "mean": -2.58, "tensor": [[-3.67, -0.13, -0.07], [-0.01, -2.18, -0.14], [-0.13, -0.01, -1.89]]}, {"site": "O6", "mean": -2.42, "tensor": [[-1.47, -0.98, -0.67], [-0.97, -3.01, -1.35], [-0.95, -2.04, -2.77]]}], "infrared_active_frequencies_cm-1": [176, 184, 200, 210, 263, 266, 287, 306, 324, 334, 355, 378, 393, 406, 420, 457, 502, 510, 568, 583, 641, 660, 703, 810], "permittivity_that_each_adds": [0.13, 0.13, 0.67, 0.22, 1.67, 0.4, 0.04, 0.44, 0.88, 1.13, 0.79, 0.49, 0.7, 0.6, 0.48, 0.38, 0.39, 0.38, 0.58, 1.32, 0.02, 0.25, 0.19, 0.19], "other_optical_frequencies_cm-1": [], "highest_polar_longitudinal_frequency_cm-1": 910}, "structure": {"cell": {"a": 3.711, "b": 5.093, "c": 6.162, "alpha": 67.98, "beta": 78.98, "gamma": 73.45}, "sites": [["Nb", "1a", 0, 0, 0], ["V", "1a", 0.3406, 0.2133, 0.3736], ["V", "1a", 0.9688, 0.6927, 0.5639], ["O", "1a", 0.1274, 0.277, 0.6838], ["O", "1a", 0.1777, 0.6304, 0.2644], ["O", "1a", 0.4741, 0.1386, 0.0553], ["O", "1a", 0.4928, 0.7565, 0.5475], ["O", "1a", 0.892, 0.1128, 0.3434], ["O", "1a", 0.9295, 0.7655, 0.857]], "relaxed_in": "r²SCAN+U (U = 1 eV on V)", "starting_structure": "a calculated one from the Alexandria database"}, "ground_state": {"method": "r²SCAN+U", "program": "dft", "energy_above_hull_meV_per_atom": 69, "magnetic_order": "antiferromagnetic"}, "notes_on_the_results": {"notes": ["Of the 12.5 that the ions add to the mean permittivity, 1.67 comes from the vibration at 263 cm⁻¹ (kinetic energy 61% O and 31% Nb), 1.32 from that at 583 cm⁻¹ (83% O and 11% V) and 1.13 from that at 334 cm⁻¹ (81% O and 13% V). The lowest vibration that adds 0.1 or more is at 176 cm⁻¹ (47% V, 34% O and 19% Nb), and adds 0.13. The polar vibrations' mean frequency, weighted by what each adds and taken over inverse squares, is 329 cm⁻¹.", "The lowest optical vibration's kinetic energy is 47% V, 34% O and 19% Nb, and the highest one's 96% O.", "Where the gap without exact exchange is narrow or closed, as it is here, HSE06's electronic permittivity can be far off.", "For comparison, the crystal was relaxed again and calculated wholly in PBEsol, with a U of 2.4 eV on V. Its volume there is 0.7% smaller. That gives a mean electronic permittivity of 7.14 and a static one of 19.8, with the lowest vibration at 173 cm⁻¹. That relaxation, and any run in PBEsol with phonons or Berry phases, count in this record's times, but not in its values."]}, "run_times": {"this_property": ["r²SCAN+U finite-difference Γ-point phonons with their ground state (18 atoms, 120 k-points, spin-polarised): 76 min on 16 vCPUs (AMD EPYC).", "r²SCAN+U single point with Berry-phase polarisation, 55 runs (18 atoms, 252 k-points, spin-polarised): 2.0 to 5.6 min each on 16 vCPUs (AMD EPYC), summing to 3.2 h.", "HSE06 single point (18 atoms, 45 k-points, spin-polarised): 7.5 min on 16 vCPUs (AMD EPYC).", "HSE06 DFPT permittivity and Born charges with their ground state (18 atoms, 45 k-points, 96-point k-mesh for the field's response in a reduced basis, 12-point k-mesh for the exact exchange in that response, spin-polarised): 97 min on 32 vCPUs (AMD EPYC).", "PBEsol+U single point, 4 runs (18 atoms, spin-polarised): from 15 s (36 k-points, light settings) to 23 s (48 k-points) on 4 vCPUs (AMD EPYC), summing to 75 s.", "PBEsol+U single point (18 atoms, 210 k-points, spin-polarised): 27 s on 16 vCPUs (AMD EPYC).", "PBEsol+U search for the lowest filling of the orbitals, 2 runs (18 atoms, 12 k-points, spin-polarised, light settings): 7 to 21 s each on 4 vCPUs (AMD EPYC).", "PBEsol+U relaxation (18 atoms, 48 k-points, spin-polarised, 7 steps): 26 s on 16 vCPUs (AMD EPYC).", "PBEsol+U single point with band energies, 3 runs (18 atoms, 210 k-points, spin-polarised): from 29 s (bands at 15 k-points) to 51 s (bands at 185 k-points) on 16 vCPUs (AMD EPYC), summing to 1.9 min.", "PBEsol+U DFPT Γ-point phonons, permittivity and Born charges with their ground state (18 atoms, 120 k-points, 480-point k-mesh for the field's response in a reduced basis, spin-polarised): 60 min on 32 vCPUs (AMD EPYC).", "Together these used 157 vCPU-hours."]}}